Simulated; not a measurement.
{"conductor": "CoSi2 (fluorite)", "space_group": "Fm-3m (225)", "shape": "a free-standing (110) film", "atoms_in_the_bare_cut's_repeat": "Co6Si12", "nominal_thickness_nm_at_r²SCAN's_lattice": 1.13, "series": ["The (110) films of CoSi2 (fluorite)", "Conductors' bare films of about 1.15 nm in thickness"], "about": "The ballistic conductance counts the channels that are open along the current, with the atoms at rest. It's the most that this perfect periodic structure could pass, with ideal contacts, and isn't a resistivity: a real line conducts far less once it's longer than a mean free path, and roughness can scatter its surface's states most.", "method": "Plane-wave PAW DFT in VASP, in r²SCAN, PBEsol and RPBE, at 450 eV, with the datasets Si and Co, about 15 Å of vacuum and no dipole correction. The structure is r²SCAN's, and in PBEsol and RPBE it's scaled evenly to that method's own bulk volume, without being relaxed again. The self-consistent run, which gives the work function, has a Gaussian smearing of 0.06 eV, and k-points that span 60 Å or more. In its fixed potential we took the bands and their slopes at 852 k-points in r²SCAN, on a mesh that is 3 times as fine near the Fermi level. Our own script then continued each level linearly across its cell of that mesh, found the chemical potential at 300 K, and averaged the number of open channels over the electrons' energies. The bulk's values are calculated likewise, along the same direction. The nominal thickness is that of a layer that holds the conductor's atoms at the bulk's mean volume for an atom. The excess energy is at 0 K, over as much of the bulk crystal as its atoms make. 1 fΩ m² is 10⁻¹⁵ Ω m², and one quantum is 77.5 µS.", "structure_found_by": "It's a flat cut through the crystal. It keeps r²SCAN's bulk lattice along its plane, in the shortest repeat. PBEsol relaxed all its atoms, both as cut and from a shaken start with no symmetry. The shaken one ended no lower, to within 7 meV, so r²SCAN then relaxed the other. Longer repeats and other packings weren't searched, so it needn't be the lowest form, and a real film might reconstruct or break up. r²SCAN's relaxation has 0.1 eV of smearing, and k-points that span 40 Å or more. With those it also tried a start with parallel moments and one with mixed signs. No moment of 0.1 μB stayed that lowers the cell by 3 meV, so the final runs start with no spin.", "tests": "Our sums gave free electrons' exact conductance within 1% in one, two and three dimensions, but they can miscount at a node or a small gap, usually upwards, unless the mesh there is very fine. Several metals' bulk conductances are within about 1% of those that a second code, our DFT code, gave by another method, and CoSi's and CuAl2's within 3%. A finer mesh moved most tested bulks' by at most about 1%. In seven films, of Cu, Ru, Mo, NiAl, MoP, CoSi and NbAs, a cutoff of 600 eV, 5 Å more vacuum, denser k-points or a finer mesh for the bands moved r²SCAN's conductance by at most 1.1%, its excess energy by 0.4% and its work function by 0.03 eV (0.7%). ", "lab_check": "The conductance hasn't been checked against measurements. The work functions missed our check, on 24 clean faces of ten elements, in films of 1.5 nm or more, against Derry, Kern and Worth's recommended values (as arXiv:1902.07811 quotes them). On average r²SCAN's were 0.28 eV (5.9%) off, PBEsol's 0.20 eV (4.2%) and RPBE's 0.41 eV (8.7%), mostly too low, where our mark was 5%. Their changes between faces were 38 to 43% off, against a mark of 35%, though about 89% had the right sign.", "results": {"r²SCAN": {"ballistic_conductance_along": {"[1-10]": {"in_quanta_of_2e2_over_h_per_nm_of_width": 9.35, "per_area_of_the_cross_section_per_fOhm_m2": 0.642, "the_bulk's_per_fOhm_m2": 0.799, "over_the_bulk's": 0.804, "quanta_with_the_chemical_potential_shifted_by_eV": {"-0.2": 8.06, "-0.1": 7.71, "+0.1": 10.9, "+0.2": 11.2}, "conductivity_over_the_bulk's_if_all_states_had_one_lifetime": 0.625}, "[001]": {"in_quanta_of_2e2_over_h_per_nm_of_width": 5.48, "per_area_of_the_cross_section_per_fOhm_m2": 0.377, "the_bulk's_per_fOhm_m2": 0.793, "over_the_bulk's": 0.475, "quanta_with_the_chemical_potential_shifted_by_eV": {"-0.2": 5.71, "-0.1": 5.03, "+0.1": 7.07, "+0.2": 8.23}, "conductivity_over_the_bulk's_if_all_states_had_one_lifetime": 0.21}}, "density_of_states_at_the_chemical_potential_per_eV_and_atom_of_the_conductor": 0.373, "the_bulk's_density_of_states": 0.32, "work_function_eV": 4.96, "excess_energy_eV_per_atom": 0.267, "excess_energy_per_nominal_surface_J_m2": 1.93}, "PBEsol": {"lengths_scaled_by": 0.9999, "ballistic_conductance_along": {"[1-10]": {"in_quanta_of_2e2_over_h_per_nm_of_width": 9.5, "per_area_of_the_cross_section_per_fOhm_m2": 0.653, "the_bulk's_per_fOhm_m2": 0.804, "over_the_bulk's": 0.813, "quanta_with_the_chemical_potential_shifted_by_eV": {"-0.2": 8.65, "-0.1": 8.11, "+0.1": 10.9, "+0.2": 11.1}, "conductivity_over_the_bulk's_if_all_states_had_one_lifetime": 0.638}, "[001]": {"in_quanta_of_2e2_over_h_per_nm_of_width": 5.6, "per_area_of_the_cross_section_per_fOhm_m2": 0.385, "the_bulk's_per_fOhm_m2": 0.806, "over_the_bulk's": 0.478, "quanta_with_the_chemical_potential_shifted_by_eV": {"-0.2": 6.06, "-0.1": 5.55, "+0.1": 6.97, "+0.2": 8.68}, "conductivity_over_the_bulk's_if_all_states_had_one_lifetime": 0.219}}, "density_of_states_at_the_chemical_potential_per_eV_and_atom_of_the_conductor": 0.388, "the_bulk's_density_of_states": 0.337, "work_function_eV": 4.94, "excess_energy_eV_per_atom": 0.273, "excess_energy_per_nominal_surface_J_m2": 1.97}, "RPBE": {"lengths_scaled_by": 1.0134, "ballistic_conductance_along": {"[1-10]": {"in_quanta_of_2e2_over_h_per_nm_of_width": 9.33, "per_area_of_the_cross_section_per_fOhm_m2": 0.633, "the_bulk's_per_fOhm_m2": 0.783, "over_the_bulk's": 0.808, "quanta_with_the_chemical_potential_shifted_by_eV": {"-0.2": 8.39, "-0.1": 7.77, "+0.1": 10.9, "+0.2": 10.8}, "conductivity_over_the_bulk's_if_all_states_had_one_lifetime": 0.632}, "[001]": {"in_quanta_of_2e2_over_h_per_nm_of_width": 5.45, "per_area_of_the_cross_section_per_fOhm_m2": 0.37, "the_bulk's_per_fOhm_m2": 0.787, "over_the_bulk's": 0.47, "quanta_with_the_chemical_potential_shifted_by_eV": {"-0.2": 5.82, "-0.1": 5.27, "+0.1": 7.01, "+0.2": 8.52}, "conductivity_over_the_bulk's_if_all_states_had_one_lifetime": 0.213}}, "density_of_states_at_the_chemical_potential_per_eV_and_atom_of_the_conductor": 0.411, "the_bulk's_density_of_states": 0.354, "work_function_eV": 4.75, "excess_energy_eV_per_atom": 0.216, "excess_energy_per_nominal_surface_J_m2": 1.52}}, "agreement_on_the_conductance_per_area": {"[1-10]": {"range_across_methods_as_percent_of_their_mean": 3, "it_is": "below the bulk's in every method"}, "[001]": {"range_across_methods_as_percent_of_their_mean": 4, "it_is": "below the bulk's in every method"}}, "inside_the_film": {"about": "In r²SCAN. The shares of the conductance along [1-10] weigh each state by its projections on the atoms' spheres, which favour d orbitals.", "layers": 6, "spacings_of_the_top_layers_in_the_bulk_and_here_A": [[1.878, 1.834], [1.878, 1.891], [1.878, 1.866]], "percent_of_the_conductance_by_layer_from_the_top": [["CoSi2", 21.9], ["CoSi2", 13.4], ["CoSi2", 14.8], ["CoSi2", 14.8], ["CoSi2", 13.4], ["CoSi2", 21.9]]}, "structure_in_r²SCAN": {"repeat_A": [[3.757, 0.0, 0.0], [0.0, 5.3132, 0.0]], "currents'_directions": {"[1-10]": [1.0, 0.0, 0.0], "[001]": [0.0, 1.0, 0.0]}, "atoms_A": [["Si", 0.0, 3.985, 7.57], ["Si", 0.0, 1.328, 7.57], ["Co", 1.878, 2.657, 7.483], ["Si", 1.878, 1.338, 9.359], ["Si", 1.878, 3.975, 9.359], ["Co", 0.0, 0.0, 9.409], ["Si", 0.0, 3.979, 11.277], ["Si", 0.0, 1.335, 11.277], ["Co", 1.878, 2.657, 11.248], ["Si", 1.878, 1.322, 13.123], ["Si", 1.878, 3.991, 13.123], ["Co", 0.0, 0.0, 13.152], ["Si", 0.0, 3.994, 15.041], ["Si", 0.0, 1.319, 15.041], ["Co", 1.878, 2.657, 14.991], ["Si", 1.878, 1.329, 16.83], ["Si", 1.878, 3.984, 16.83], ["Co", 0.0, 0.0, 16.917]]}, "run_times": ["r²SCAN relaxation of a bulk crystal, in VASP, 2 runs (3 atoms): 20 to 49 s each on 16 vCPUs (AMD EPYC).", "r²SCAN bands of a bulk crystal, in VASP (3 atoms): 301 s on 32 vCPUs (AMD EPYC).", "PBEsol relaxation of a bulk crystal, in VASP, 2 runs (3 atoms): 12 to 26 s each on 16 vCPUs (AMD EPYC).", "PBEsol bands of a bulk crystal, in VASP (3 atoms): 138 s on 32 vCPUs (AMD EPYC).", "RPBE relaxation of a bulk crystal, in VASP, 2 runs (3 atoms): 9 to 20 s each on 16 vCPUs (AMD EPYC).", "RPBE bands of a bulk crystal, in VASP (3 atoms): 169 s on 32 vCPUs (AMD EPYC).", "PBEsol relaxation of a film, in VASP, 2 runs (18 atoms): 248 to 496 s each on 16 vCPUs (AMD EPYC).", "r²SCAN relaxation of a film, in VASP (18 atoms): 855 s on 16 vCPUs (AMD EPYC).", "r²SCAN single point of a film, in VASP, 2 runs (18 atoms): 907 to 1,078 s each on 16 vCPUs (AMD EPYC, Intel Xeon).", "r²SCAN bands of a film, in VASP (18 atoms): 8,011 s on 16 vCPUs (Intel Xeon).", "r²SCAN single point of a bulk crystal, in VASP (3 atoms): 218 s on 16 vCPUs (AMD EPYC).", "PBEsol bands of a film, in VASP (18 atoms): 4,171 s on 16 vCPUs (Intel Xeon).", "PBEsol single point of a bulk crystal, in VASP (3 atoms): 67 s on 16 vCPUs (AMD EPYC).", "RPBE bands of a film, in VASP (18 atoms): 4,242 s on 16 vCPUs (Intel Xeon).", "RPBE single point of a bulk crystal, in VASP (3 atoms): 69 s on 16 vCPUs (AMD EPYC)."]}